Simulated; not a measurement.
{"formula": "Ba8AsP3I4", "space_group": "R-3m", "property": "relaxed structure and formation energy", "method": {"name": "r²SCAN+rVV10", "program": "dft"}, "notes": ["A learned potential took the relaxation's first steps, and DFT finished it. No distortion of lower symmetry was looked for, except any that an order of spins or orbitals brings, so the crystal may be unstable against one.", "The values with spin–orbit coupling rest on a further run, with no atom moved. All the others leave it out.", "The hull is built from a list of measured and predicted phases of these elements, in the same method. Most of those were relaxed by a learned potential and then loosely by DFT, which in a few left the potential's cell as it was.", "A label such as Ba1 counts that element's sites, in the structure's order.", "Our list of phases has no other structure of this formula, so none was compared.", "The gap in r²SCAN+rVV10 is typically 20 to 30% too narrow, by our tests."], "caution": "Some of these results are doubtful; see the notes after them.", "structure": {"cell": {"a": 9.498, "c": 24.726}, "sites": [["Ba", "6c", 0, 0, 0.2664], ["Ba", "18h", 0.165, 0.835, 0.5992], ["As", "3a", 0, 0, 0], ["P", "9e", 0.5, 0, 0], ["I", "3b", 0, 0, 0.5], ["I", "9d", 0.5, 0, 0.5]], "relaxed_in": "r²SCAN+rVV10", "before_relaxation": {"source": "a calculated one from the Alexandria database", "space_group": "R-3m", "cell": {"a": 9.588, "c": 25.233}, "sites": [["Ba", "6c", 0, 0, 0.2673], ["Ba", "18h", 0.1645, 0.8355, 0.6], ["As", "3a", 0, 0, 0], ["P", "9e", 0.5, 0, 0], ["I", "3b", 0, 0, 0.5], ["I", "9d", 0.5, 0, 0.5]]}}, "values": {"formation_energy_eV_per_atom": -1.722, "energy_above_hull_meV_per_atom": 1, "cohesive_energy_eV_per_atom": 4.05, "band_gap_eV": 1.42, "density_g_per_cm3": 4.58, "volume_Å3_per_atom": 40.24, "magnetic_order": "none", "formation_energy_with_spin_orbit_eV_per_atom": -1.716, "band_gap_with_spin_orbit_eV": 1.37, "dimensions_of_bonding": 3, "is_polar": false, "nearest_neighbours_Å": {"Ba–P": 3.2, "Ba–As": 3.23, "Ba–I": 3.66}, "neighbours": {"Ba1": "3 P at 3.20 Å and 3 I at 3.69 Å [BaP₃I₃ octahedron, angles 80 to 96°]", "Ba2": "2 P at 3.20 Å, 1 As at 3.23 Å and 3 I (1 at 3.66 and 2 at 3.69 Å) [BaP₂AsI₃ octahedron, angles 80 to 96°]", "As": "6 Ba at 3.23 Å", "P": "6 Ba at 3.20 Å", "I1": "6 Ba at 3.66 Å", "I2": "6 Ba at 3.69 Å"}, "lowest_mixture_of_other_formulas": [{"formula": "Ba2PI", "space_group": "R-3m", "share_of_atoms": 0.75, "formation_energy_eV_per_atom": -1.711, "structure_is_by_analogy": true}, {"formula": "Ba2AsI", "space_group": "R-3m", "share_of_atoms": 0.25, "formation_energy_eV_per_atom": -1.756, "structure_is_by_analogy": true}], "energy_above_that_mixture_meV_per_atom": 1}, "notes_on_the_results": {"notes": ["Through its 3 P and 3 I, Ba1 shares edges with 12 Ba, and corners with 6 Ba (Ba–P/I–Ba 180°). Through its 1 As, 2 P and 3 I, Ba2 shares edges with 12 Ba, and corners with 6 Ba (Ba–P/As/I–Ba 180°).", "The formation energy is relative to bcc Ba, grey As, black P (measured enthalpies usually start from red P or else from white P, which lies higher) and solid I₂.", "No moments survive from a start with parallel spins.", "Whether the band gap is direct is left open, since the calculated cell is nearly 4 copies of a smaller one, whose bands it folds together."], "on_the_method": {"known_error": "On compounds with a large volume per atom in our tests, it missed measured formation enthalpies by 0.06 eV per atom and volumes by 1.7% on average. Its competing phases and elements may have used any of our builds. Put on one zero, their energies agreed within 0.13 meV per atom in nine of ten, but about one magnetic run in fifty ended in another state."}}, "run_times": {"relaxation_and_ground_state": ["The learned potential PET-MAD, first guess at the structure, which DFT may not use (16 atoms): 9 s on 4 vCPUs (AMD EPYC).", "r²SCAN+rVV10 single point, 2 runs (16 atoms, 16 k-points): 34 s and 43 s (spin-polarised) on 4 vCPUs (Intel Xeon).", "r²SCAN+rVV10 relaxation, 2 runs (16 atoms): 12 s (4×4×4 k-mesh, 2 steps) and 16 s (16 k-points, 5 steps) on 16 vCPUs (Intel Xeon).", "r²SCAN+rVV10 single point with band energies (16 atoms, 16 k-points, bands at 26 k-points): 14 s on 16 vCPUs (Intel Xeon).", "r²SCAN+rVV10 single point with band energies (16 atoms, 16 k-points, bands at 3 k-points): 10 s on 4 vCPUs (AMD EPYC).", "r²SCAN+rVV10+SOC single point with band energies (16 atoms, 16 k-points, bands at 6 k-points): 19 s on 16 vCPUs (Intel Xeon).", "Together these used 23 vCPU-minutes."]}}